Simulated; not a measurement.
{"formula": "KGdS2", "space_group": "R-3m", "property": "surface energy and band edges", "of": {"face": "(0 0 0 1)", "termination": "half a plane of K, with S at 2.14 Å beneath it as cut"}, "method": {"name": "r²SCAN+rVV10 on a slab, with HSE06 for the band edges that are marked so", "program": "dft", "known_error": "Magnets with a gap are untested, and on ten faces of other crystals ionisation energies were on average 0.8 eV too low in r²SCAN and 0.4 eV off in HSE06, and up to 1.7 and 1.1 too low."}, "notes": ["The slab was started in the crystal's magnetic order, and no other was tried at the face.", "The moments are sizes, for each element's outermost atoms, however deep those lie. Each is within a sphere whose radius is about 0.4 of its atom's shortest bond, so a change in that bond at the face changes the value by that alone.", "The cut leaves half of one plane on each side, and a face that ends in a whole plane can have very different values.", "The cut breaks 20.9 K–S (3.18 Å) bonds per nm², for the two new faces together.", "The slab's atoms weren't shaken in DFT, so any distortion that orders the orbitals at the face may have been missed. In our tests with a U on six faces whose ions have a choice of orbitals, shaking lowered two surface energies, by 12 and 23%.", "The slab is bare and stoichiometric. A learned potential (PET-OMat, with Tb for Gd) chose its cut and starting positions, from which r²SCAN+rVV10 relaxed it, with its middle held. A reconstruction may have been missed.", "The remaining notes are on the crystal's structure and ground state.", "The gap in r²SCAN+rVV10 is typically 20 to 30% too narrow, by our tests.", "r²SCAN+rVV10 can choose the wrong magnetic order, or give one to a crystal that really has none."], "values": {"surface_energy_J_per_m2": 0.67, "ionisation_energy_eV": 2.19, "electron_affinity_eV": -0.45, "ionisation_energy_hse06_eV": 2.54, "electron_affinity_hse06_eV": -0.7, "tensile_surface_stress_averaged_over_directions_N_per_m": -0.1, "outer_atoms_move_out_from_slab_middle_A": {"K": -0.3}, "moment_within_spheres_of_topmost_atoms_μB": {"Gd": 6.96}, "their_moment_within_spheres_in_the_crystal_μB": {"Gd": 6.97}}, "structure": {"cell": {"a": 4.07, "c": 21.799}, "sites": [["K", "3a", 0, 0, 0], ["Gd", "3b", 0, 0, 0.5], ["S", "6c", 0, 0, 0.2353]], "relaxed_in": "r²SCAN+rVV10", "starting_structure": "a measured one from the Crystallography Open Database", "slab": {"atoms": 48, "thickness_A": 21.8, "surface_cell": {"a": 7.05, "b": 8.14, "gamma": 90.0}}}, "ground_state": {"method": "r²SCAN+rVV10", "program": "dft", "energy_above_hull_meV_per_atom": 0, "magnetic_order": "antiferromagnetic"}, "notes_on_the_results": {"notes": ["The slab's lowest empty level lies 0.8 eV below the crystal's conduction band. It isn't counted as a state of the face, since it is bound by under 0.7 eV, if at all, and so probably spreads into the vacuum.", "The remaining notes are on the crystal's structure and ground state.", "An estimate puts this formula's other structure higher. It rests on a stored DFT result in the DFT code's r²SCAN, shifted by a fit to the scale of the DFT code's r²SCAN+rVV10. Only the shift depends on a structure that a learned potential relaxed."]}, "run_times": {"this_property": ["The learned potential PET-OMat, first guess at the structure, which DFT may not use (8 atoms): 10 s on 4 vCPUs (AMD EPYC).", "The learned potential PET-OMat, screening and relaxations of candidate slabs, 3 runs (at most 96 atoms): from 34 s (1 face) to 2.7 min (13 faces) on 16 vCPUs, summing to 4.0 min.", "r²SCAN+rVV10 relaxation in a fixed cell, 6 runs (spin-polarised, cell with vacuum): from 30 s (24 atoms, 8 k-points, 4 steps) to 56 s (40 atoms, 6 k-points, 4 steps) on 16 vCPUs (AMD EPYC), summing to 4.3 min.", "r²SCAN+rVV10 single point, 10 runs (spin-polarised): from 6 s (16 atoms, 36 k-points) to 51 s (48 atoms, 9 k-points, cell with vacuum) on 16 vCPUs (AMD EPYC), summing to 4.8 min.", "r²SCAN+rVV10 single point, 2 runs (8 atoms, spin-polarised): 19 s (75 k-points) and 22 s (63 k-points) on 4 vCPUs (Intel Xeon).", "r²SCAN+rVV10 single point with band energies, 3 runs (spin-polarised, cell with vacuum): from 92 s (32 atoms, 15 k-points, bands at 26 k-points) to 1.9 min (48 atoms, 9 k-points, bands at 16 k-points) on 16 vCPUs (AMD EPYC), summing to 5.3 min.", "r²SCAN+rVV10 single point with band energies (8 atoms, 45 k-points, bands at 1 k-point, spin-polarised): 17 s on 4 vCPUs (Intel Xeon).", "HSE06 single point with band energies (8 atoms, 45 k-points, bands at 3 k-points, spin-polarised): 25 s on 16 vCPUs (AMD EPYC).", "HSE06 single point, 3 runs (spin-polarised, cell with vacuum): from 82 s (24 atoms, 4 k-points) to 1.7 min (32 atoms, 4 k-points) on 16 vCPUs (AMD EPYC), summing to 4.5 min.", "Together these used 6.3 vCPU-hours.", "These runs were for 3 cuts of its faces together."]}}